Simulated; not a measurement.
{"formula": "AlF3", "space_group": "R-3c", "property": "spin–orbit splittings at the band edges", "method": {"name": "r²SCAN with spin–orbit coupling", "program": "dft", "known_error": "In our tests on 11 semiconductors with no atom heavier than tellurium, r²SCAN's split-off energies were typically 5% under the measured ones (in Carrier and Wei, arXiv:cond-mat/0403409), while its gaps are usually too narrow, and its spin splittings have had only one test against measurement (Sakano et al., arXiv:1205.3005)."}, "notes": ["The bands, and so the gap, were made self-consistent with spin–orbit coupling, with no atom moved.", "The crystal has an inversion, which with time reversal keeps every level twofold, so no band's spins are split.", "The remaining notes are on the crystal's structure and ground state.", "The gap of a halide in r²SCAN is typically 25 to 35% too narrow, by our tests."], "values": {"r²SCAN_gap_without_the_coupling_eV": 9.08, "r²SCAN_gap_with_the_coupling_eV": 9.07, "valence_top_at": "Γ", "conduction_bottom_at": "Γ", "valence_spin_splitting_meV": 0, "valence_spin_splitting_coefficient_α_eV_Å": 0, "conduction_spin_splitting_meV": 0, "conduction_spin_splitting_coefficient_α_eV_Å": 0}, "measured": ["Measured: band gap 11.0 eV (approximate value)."], "structure": {"cell": {"a": 4.883, "c": 12.482}, "sites": [["Al", "6b", 0, 0, 0], ["F", "18e", 0.4134, 0, 0.25]], "relaxed_in": "r²SCAN", "starting_structure": "a measured one from the Crystallography Open Database"}, "ground_state": {"method": "r²SCAN", "program": "dft", "energy_above_hull_meV_per_atom": 0, "magnetic_order": "none"}, "notes_on_the_results": {"notes": ["Without the coupling, neither edge is a threefold level that lies clear of the other bands, so no split-off energy is given."]}, "run_times": {"this_property": ["r²SCAN+SOC single point with band energies (8 atoms, 5×5×5 k-mesh, with a search for the band edges): 7 s on 16 vCPUs (AMD EPYC)."]}}